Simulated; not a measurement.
{"formula": "SrCuMg30O32", "space_group": "P4/mmm", "property": "magnetic ground state among collinear orders", "method": {"name": "r²SCAN", "program": "dft", "known_error": "On insulators without a U in our tests, it told rightly whether a magnet has a net moment or is an antiferromagnet in 124 of 135, missed measured ordered moments by 0.4 μB on average, and gave an order to 9 of 22 that really have none. Its competing phases and elements may have used any of our builds. Put on one zero, their energies agreed within 0.13 meV per atom in nine of ten, but about one magnetic run in fifty ended in another state."}, "notes": ["The moments are spins alone, and a site's is that within a sphere whose radius is about 0.4 of its atom's shortest bond.", "A label such as O1 counts that element's sites, in the structure's order."], "caution": "Some of these results are doubtful; see the notes after them.", "structure": {"cell": {"a": 8.521, "c": 8.443}, "sites": [["Sr", "1a", 0, 0, 0], ["Cu", "1b", 0, 0, 0.5], ["Mg", "1c", 0.5, 0.5, 0], ["Mg", "1d", 0.5, 0.5, 0.5], ["Mg", "2e", 0, 0.5, 0.5], ["Mg", "2f", 0, 0.5, 0], ["Mg", "4j", 0.2552, 0.2552, 0], ["Mg", "4k", 0.2498, 0.2498, 0.5], ["Mg", "8s", 0.2565, 0, 0.2561], ["Mg", "8t", 0.2507, 0.5, 0.2509], ["O", "2g", 0, 0, 0.2744], ["O", "2h", 0.5, 0.5, 0.2506], ["O", "4i", 0, 0.5, 0.2525], ["O", "4l", 0.2698, 0, 0], ["O", "4m", 0.2604, 0, 0.5], ["O", "4n", 0.2538, 0.5, 0], ["O", "4o", 0.2517, 0.5, 0.5], ["O", "8r", 0.2494, 0.2494, 0.2498]], "relaxed_in": "r²SCAN", "starting_structure": "a calculated one from the Materials Project"}, "values": {"magnetic_order": "antiferromagnetic", "kind_of_order_is_decided_in_this_method": true, "net_moment_μB_per_formula_unit": 0.0, "site_moments_μB": {"Cu": [0.67, -0.67], "O1": [0.08, -0.08], "O5": [0.03, -0.03]}, "list_of_orders": [{"order": "the ground state's order (spins opposed in all of the Cu–Cu pairs at 8.44 Å and half at 8.52 Å)", "energy_meV_per_magnetic_atom": -4.0}, {"order": "spins opposed in all of the Cu–Cu pairs at 8.44 Å and none at 8.52 Å", "energy_meV_per_magnetic_atom": -4.0}, {"order": "spins opposed in all of the Cu–Cu pairs at 8.44 Å and all at 8.52 Å", "energy_meV_per_magnetic_atom": -4.0}, {"order": "spins opposed in none of the Cu–Cu pairs at 8.44 Å and half at 8.52 Å", "energy_meV_per_magnetic_atom": 0.0}, {"order": "parallel spins", "energy_meV_per_magnetic_atom": 0}]}, "ground_state": {"method": "r²SCAN", "program": "dft", "energy_above_hull_meV_per_atom": 50}, "notes_on_the_results": {"notes": ["By their coarse meshes of k-points, the list's energies can be several meV off.", "Spins are opposed in all of the Cu–Cu pairs at 8.44 Å and in half at 8.52 Å. The spins form alternating (101) layers, 6.0 Å apart. With its spins parallel, the net moment is 1.00 μB per formula unit, which counts the spin outside the spheres too.", "This is the lowest state found from seven collinear starts. The list's distances and energies, per Cu, are from rougher runs with fewer k-points, on the structure relaxed from parallel spins. With the full k-points, and relaxed only where that promised a gain, this state lies 4.0 meV per Cu below parallel spins. Relaxing this order promised next to no gain, so its structure is the one to which the parallel start relaxed. The list leaves out further states, from 0.0 up.", "Without a U, the gap in r²SCAN of a compound with moments on an open d shell can be several times too narrow."]}}